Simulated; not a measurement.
{"formula": "Bi5Ga3Cl12", "space_group": "R-3c", "property": "Bader charges", "method": {"name": "r²SCAN+rVV10, with Bader's analysis of the density", "program": "our DFT code", "known_error": "In our tests on over 100 crystals, our DFT code's and VASP's mean charges of an element differed by 0.01 e in the median, and by about 0.3 e at most, in perchlorates, where our DFT code's match a calculation with all the electrons."}, "notes": ["Sites are numbered by element in the order of the structure's list, and are given only where an element's atoms differ by 0.05 e or more.", "A Bader charge is not an oxidation state: in a salt it's usually smaller, and in an alloy it also counts how the atoms share the space.", "Our own script averages the atoms' charges, and gives any maximum of the density on a bond between two like atoms of a non-metal or metalloid to those atoms.", "The values leave out spin–orbit coupling.", "The remaining notes are on the crystal's structure and ground state.", "A measured crystal that otherwise matches it is reported with a distortion to a lower symmetry, which the calculated one lacks.", "Without spin–orbit coupling, the gap in r²SCAN+rVV10 of a compound of Pb, Bi or Po can be far wider than the real one, as it is in PbTe and Bi₂Te₃.", "With spin–orbit coupling a gap in r²SCAN+rVV10 is usually too narrow, so it needn't be nearer the real one than the gap without."], "caution": "The crystal's structure or ground state is in some doubt; see the notes after the results.", "structure": {"cell": {"a": 11.753, "c": 29.934}, "sites": [["Bi", "12c", 0, 0, 0.1714], ["Bi", "18e", 0.1606, 0, 0.25], ["Ga", "18e", 0.5256, 0, 0.25], ["Cl", "36f", 0.0046, 0.4226, 0.1902], ["Cl", "36f", 0.0558, 0.2169, 0.4095]], "relaxed_in": "r²SCAN+rVV10", "starting_structure": "a calculated one from the Materials Project"}, "values": {"mean_charges_e": {"Bi": 0.48, "Ga": 1.65, "Cl": -0.61}, "charges_of_unlike_sites_e": {"Bi1": 0.62, "Bi2": 0.4}, "mean_basin_volumes_Å3": {"Bi": 34.0, "Ga": 10.5, "Cl": 31.4}}, "ground_state": {"method": "r²SCAN+rVV10", "program": "our DFT code", "energy_above_hull_meV_per_atom": 0, "magnetic_order": "none"}, "notes_on_the_results": {"notes": ["The basins leave out 3% of the cell, where the density is under 0.001 electrons per bohr³.", "The remaining notes are on the crystal's structure and ground state.", "The ground state's band edges weren't searched for again with spin–orbit coupling, so its gap with that may be too wide."]}, "run_times": {"this_property": ["Our DFT code, r²SCAN+rVV10 single point with Bader charges (40 atoms, 50 k-points): 68 s on 16 vCPUs (Intel Xeon)."]}}